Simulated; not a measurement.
{"formula": "ScRuSn2", "space_group": "I4/mmm", "property": "plasma frequency and Fermi velocity", "method": {"name": "r²SCAN", "program": "The DFT code and BoltzTraP2 26.3.1", "known_error": "In our tests on 28 metals, its plasma frequencies missed the measured ones by 13% in the median and were mostly too high, most of all in the magnets Fe and FeSn, at 1.7 and 2.6 times the measured."}, "notes": ["BoltzTraP2 interpolated the bands from 2044 irreducible k-points. The sums over the Fermi surface are at 300 K, without spin–orbit coupling. The plasma frequency is Drude's, unscreened. All electrons are taken to have one mean free path λ, which isn't calculated. Correlations that make electrons heavier are left out."], "values": {"plasma_frequency_eV": 4.97, "rms_fermi_velocity_1e5_m_per_s": 6.96, "resistivity_times_mean_free_path_1e-16_ohm_m2": 15.0, "lowest_plasma_frequency_eV": 4.9, "highest_plasma_frequency_eV": 5.11, "resistivity_times_mean_free_path_along_best_axis_1e-16_ohm_m2": 12.7, "resistivity_times_mean_free_path_along_worst_axis_1e-16_ohm_m2": 16.5}, "structure": {"cell": {"a": 4.419, "c": 16.786}, "sites": [["Sc", "4e", 0, 0, 0.144], ["Ru", "4d", 0, 0.5, 0.25], ["Sn", "4c", 0, 0.5, 0], ["Sn", "4e", 0, 0, 0.3409]], "relaxed_in": "r²SCAN", "starting_structure": "a calculated one from the Alexandria database"}, "ground_state": {"method": "r²SCAN", "program": "dft", "energy_above_hull_meV_per_atom": 79, "magnetic_order": "none"}, "notes_on_the_results": {"notes": ["The plasma frequency is 4.90 eV in the ab plane and 5.11 along c, with a root mean square of 4.97. On their own k-mesh, these sums have 0.40 states per eV and atom at the Fermi level.", "The resistivity times λ is 16.5 × 10⁻¹⁶ Ω m² in the ab plane and 12.7 along c, with a harmonic mean of 15.0."]}, "run_times": {"this_property": ["r²SCAN single point with band energies (8 atoms, 400 k-points, bands at 60 k-points): 15 s on 4 vCPUs (Intel Xeon).", "r²SCAN single point with band energies, 8 runs (8 atoms, 400 k-points): from 9 s (bands at 157 k-points) to 72 s (bands at 2,044 k-points) on 16 vCPUs (Intel Xeon), summing to 3.2 min.", "BoltzTraP2, band interpolation and Boltzmann transport, 5 runs (8 atoms, 5 bands): from 6 s (60 irreducible k-points) to 31 s (2,044 irreducible k-points) on 4 vCPUs (AMD EPYC), summing to 67 s.", "Together these used 57 vCPU-minutes."]}}